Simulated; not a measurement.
{"formula": "VMoCrMn", "space_group": "F-43m", "property": "Bader charges", "method": {"name": "r²SCAN, with Bader's analysis of the density", "program": "our DFT code", "known_error": "In our tests on over 100 crystals, our DFT code's and VASP's mean charges of an element differed by 0.01 e in the median, and by about 0.3 e at most, in perchlorates, where our DFT code's match a calculation with all the electrons."}, "notes": ["A Bader charge is not an oxidation state: in a salt it's usually smaller, and in an alloy it also counts how the atoms share the space.", "Our own script averages the atoms' charges, and gives any maximum of the density on a bond between two like atoms of a non-metal or metalloid to those atoms.", "Electrons between the atoms, as in an electride, count as an atom's unless the density has a maximum there.", "The remaining notes are on the crystal's structure and ground state.", "r²SCAN puts the magnetic metals Cr, Fe and Co too low in energy beside many of their compounds, so one that has been made can seem unstable, most of all where that element is among its competing phases.", "r²SCAN can give a metal moments that are too large, or that the real one lacks, and can choose the wrong order."], "values": {"mean_charges_e": {"V": 0.75, "Mo": -0.31, "Cr": -0.01, "Mn": -0.43}, "mean_basin_volumes_Å3": {"V": 10.6, "Mo": 16.5, "Cr": 12.2, "Mn": 13.2}}, "structure": {"cell": {"a": 5.945}, "sites": [["V", "4a", 0, 0, 0], ["Mo", "4b", 0.5, 0.5, 0.5], ["Cr", "4c", 0.25, 0.25, 0.25], ["Mn", "4d", 0.75, 0.75, 0.75]], "relaxed_in": "r²SCAN", "starting_structure": "a calculated one from the Alexandria database"}, "ground_state": {"method": "r²SCAN", "program": "our DFT code", "energy_above_hull_meV_per_atom": 148, "magnetic_order": "ferrimagnetic"}, "run_times": {"this_property": ["Our DFT code, r²SCAN single point with Bader charges (4 atoms, 16×16×16 k-mesh, spin-polarised): 48 s on 4 vCPUs (AMD EPYC)."]}}